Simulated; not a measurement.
{"formula": "La8As3SeS4", "space_group": "R-3m", "property": "orbital make-up of the electronic states", "method": {"name": "r²SCAN+rVV10, with Löwdin's projections of the states", "program": "our DFT code", "known_error": "In our tests on 61 crystals, our DFT code and VASP agreed within 0.05 eV on a centre and 1 point on a share nine times in ten, but another choice of orbitals often changes a share by 10 to 60% of itself, and typically moves a centre by 0.1 eV, or by 0.3 for an early metal's d and 0.7 for a metal's p."}, "notes": ["Our DFT code projects the states on free atoms' orbitals, made orthogonal by Löwdin's method, and our own script averages over energy, so counts and shares are approximate.", "A shell's centre is the mean energy of the middle 80% of its filled states, over all its element's atoms, and its marks are the means around their 10% and 90% points. Its count includes its share of the bonds, so a formally empty shell has one too.", "Energies are from the Fermi level, and states are counted down to −12 eV, or −17 for La 5d, As 4s, As 4p, Se 4p and S 3p. A shell may have gaps between its marks, so its centre is a mean and needn't be a level. Weight in a distant band can pull a mark far out, and the centre too.", "Densities of states are of both spins, and are converged to about 5%, except beside narrow peaks and in dips. Those at the Fermi level are averaged over about 0.1 eV, so beside a steep edge they take in its tail.", "The rest of the states lies in shells that aren't named, such as most elements' outer s, or in no orbital, as between the atoms. Most metals' empty p shells aren't projected on, so their neighbours' counts and shares take in part of that weight.", "The d shell of La is wide enough to take in part of the neighbours' states, so its weight in the filled states and at the Fermi level can be too high.", "The f shell of La is empty in the free atom, so its count is mixed in from other states, and its weight in the filled states and at the Fermi level depends much on the projection.", "These states are calculated without spin–orbit coupling, which would split Se 4p."], "structure": {"cell": {"a": 8.524, "c": 20.716}, "sites": [["La", "6c", 0, 0, 0.2512], ["La", "18h", 0.1645, 0.8355, 0.0812], ["As", "9d", 0.5, 0, 0.5], ["Se", "3b", 0, 0, 0.5], ["S", "3a", 0, 0, 0], ["S", "9e", 0.5, 0, 0]], "relaxed_in": "r²SCAN+rVV10", "starting_structure": "a calculated one from the Alexandria database"}, "values": {"filled_shells": {"La 5d": {"electrons_per_atom": 2.0, "centre_eV": null, "lower_mark_eV": null, "upper_mark_eV": -0.4}, "La 4f": {"electrons_per_atom": 0.2, "centre_eV": -2.39, "lower_mark_eV": -4.8, "upper_mark_eV": -0.2}, "As 4s": {"electrons_per_atom": 1.4, "centre_eV": -10.55, "lower_mark_eV": -10.6, "upper_mark_eV": -10.5}, "As 4p": {"electrons_per_atom": 3.7, "centre_eV": -2.59, "lower_mark_eV": -3.3, "upper_mark_eV": -2.2}, "Se 4p": {"electrons_per_atom": 4.5, "centre_eV": -4.2, "lower_mark_eV": -5.1, "upper_mark_eV": -3.7}, "S 3p": {"electrons_per_atom": 4.5, "centre_eV": -4.56, "lower_mark_eV": -5.1, "upper_mark_eV": -3.6}}, "states_at_the_fermi_level_per_eV_per_atom": 0.34, "mean_states_per_eV_per_atom_in_ranges_from_the_fermi_level": {"−1.5 to 0 eV": 0.21, "−0.3 to 0 eV": 0.37, "0 to 0.3 eV": 0.45, "0 to 1.5 eV": 0.76}, "shares_at_the_fermi_level_percent": {"La 5d": 73, "La 4f": 15, "As 4p": 4, "S 3p": 3, "Se 4p": 1, "the rest": 5}, "states_at_the_fermi_level_per_eV_per_atom_of_its_element": {"La 5d": 0.5, "La 4f": 0.1, "As 4s": 0.001, "As 4p": 0.072, "Se 4p": 0.053, "S 3p": 0.041}}, "ground_state": {"method": "r²SCAN+rVV10", "program": "our DFT code", "energy_above_hull_meV_per_atom": 4, "magnetic_order": "none"}, "notes_on_the_results": {"notes": ["Part of La 5d lies far down, among the s bands, which pull its lower mark down to −9.1 eV, and can pull its centre too, which comes out at −3.24 eV, so neither is given as a value.", "Within 1.5 eV of the Fermi level the density of states, per eV and atom and averaged over about 0.1 eV, is highest (1.74) at the upper end of that range. Unaveraged, it is under 0.002, as in a gap or a very light band, from about −1.82 to −1.47 eV."]}, "run_times": {"this_property": ["Our DFT code, r²SCAN+rVV10 single point with density of states (16 atoms, 5×5×5 k-mesh, 10×10×10 k-mesh for the density of states): 53 s on 16 vCPUs (AMD EPYC)."]}}